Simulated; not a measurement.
{"formula": "CdSe", "space_group": "P6_3mc", "property": "the gap in a hybrid whose exact exchange follows the crystal's screening at every distance", "method": {"name": "a range-separated dielectric-dependent hybrid, starting from the crystal as relaxed in r²SCAN+rVV10", "program": "dft", "run_in": "DD-RSH-CAM with spin–orbit coupling", "in_general": "DD-RSH-CAM (Chen et al., 2018, Phys. Rev. Materials 2, 073803) has full exact exchange at short range, and at long range a share 1/ε∞, by r²SCAN. Elements beyond Ni bring spin–orbit coupling, except beside some lanthanides. Zero-point motion is omitted. On 37 semiconductors without O or Cu, at measured cells, its mean error was 0.16 eV, and plain HSE06's 0.22. Many oxides' gaps are 0.5 to 1 eV too wide. The DFT code gives the permittivity, the screening and the levels. Our own scripts fit the range, and find the band edges, taking levels between the k-mesh's points from a like hybrid of shorter range."}, "values": {"band_gap_by_DD-RSH-CAM_in_eV": 1.97, "excess_of_the_least_direct_gap_over_the_band_gap_by_DD-RSH-CAM_in_eV": 0, "electronic_permittivity_by_r²SCAN": 6.36, "inverse_range_of_the_screening_in_Å⁻¹": 1.17}, "structure": {"cell": {"a": 4.317, "c": 7.041}, "sites": [["Cd", "2b", "1/3", "2/3", 0], ["Se", "2b", "1/3", "2/3", 0.3759]], "relaxed_in": "r²SCAN+rVV10", "starting_structure": "a measured one from the Crystallography Open Database"}, "notes_on_the_results": {"notes": ["The DFT code calculated the crystal as relaxed in r²SCAN+rVV10, with no atom moved, and made its orbitals self-consistent in the dielectric-dependent hybrid DD-RSH-CAM. Here its share of exact exchange falls from 100% at short range to 15.7% at long range, and the rest is PBE's. The share is half way down when two electrons are 0.41 Å apart.", "The share at long range is the inverse of the electronic permittivity, which by perturbation theory in r²SCAN is 6.36, the mean of the principal values 6.33, 6.33 and 6.42.", "The inverse range, μ = 1.17 Å⁻¹, is fitted to the screening, as calculated at 464 wavevectors in the random-phase approximation on r²SCAN's bands.", "Band gap in DD-RSH-CAM, with spin–orbit coupling: 1.97 eV, direct, at Γ. Without the coupling the band gap is 2.10 eV."]}, "run_times": {"this_calculation": ["r²SCAN DFPT permittivity and Born charges with their ground state (4 atoms, 245 k-points, 1,568-point k-mesh for the field's response in a reduced basis): 3.5 min on 4 vCPUs (Intel Xeon).", "RPA@r²SCAN dielectric matrix at one q-point with its ground state (4 atoms, 2×2×2 k-mesh, 1,020 empty bands, 150 eV screening cutoff): 12 s on 16 vCPUs (Intel Xeon).", "DD-RSH-CAM single point (4 atoms, 196 k-points): 24 s on 16 vCPUs (Intel Xeon).", "r²SCAN+SOC single point with band energies (4 atoms, 75 k-points, with a search for the band edges over many further k-points): 40 s on 16 vCPUs (Intel Xeon).", "DD-RSH-CAM+SOC single point (4 atoms, 196 k-points): 6.5 min on 16 vCPUs (Intel Xeon).", "Together these used 2.3 vCPU-hours."]}}